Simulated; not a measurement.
{"formula": "Mg6IrPt5", "space_group": "P2/m", "property": "relaxed structure and formation energy", "method": {"name": "r²SCAN", "program": "our DFT code", "known_error": "On alloys and other crystals with few anions or none in our tests, it missed measured formation enthalpies by 0.05 eV per atom and volumes by 1.5% on average. Its competing phases and elements may have used any of our builds. Put on one zero, their energies agreed within 0.13 meV per atom in nine of ten, but about one magnetic run in fifty ended in another state."}, "notes": ["A learned potential took the relaxation's first steps, and DFT finished it. No distortion of lower symmetry was looked for, except any that an order of spins or orbitals brings, so the crystal may be unstable against one.", "The values with spin–orbit coupling rest on a further run, with no atom moved. All the others leave it out. In our tests on six compounds, our DFT code and VASP differed by 0.01 eV per atom on average in the coupling's effect on the formation energy.", "The hull is built from a list of measured and predicted phases of these elements, in the same method. Most of those were relaxed by a learned potential and then loosely by DFT, which in a few left the potential's cell as it was.", "In our tests the cohesive energies of 22 transition metals missed by 0.4 eV per atom on average, and a compound carries its elements' errors in proportion.", "The states at the Fermi level are averaged over about 0.1 eV.", "A label such as Mg1 counts that element's sites, in the structure's order.", "The formation energy is relative to hcp Mg, fcc Ir and fcc Pt."], "caution": "Some of these results are doubtful; see the notes after them.", "structure": {"cell": {"a": 4.483, "b": 6.099, "c": 6.918, "beta": 104.32}, "sites": [["Mg", "2i", 0, 0.2482, 0], ["Mg", "4o", 0.3361, 0.2483, 0.6697], ["Ir", "1d", 0.5, 0, 0], ["Pt", "1e", 0.5, 0.5, 0], ["Pt", "2m", 0.165, 0, 0.3333], ["Pt", "2n", 0.1667, 0.5, 0.336]], "relaxed_in": "r²SCAN", "before_relaxation": {"source": "a calculated one from the Alexandria database", "space_group": "P2/m", "cell": {"a": 4.608, "b": 6.001, "c": 6.954, "beta": 100.55}, "sites": [["Mg", "2i", 0, 0.2476, 0], ["Mg", "4o", 0.3365, 0.2476, 0.6697], ["Ir", "1d", 0.5, 0, 0], ["Pt", "1e", 0.5, 0.5, 0], ["Pt", "2m", 0.1654, 0, 0.3333], ["Pt", "2n", 0.1663, 0.5, 0.336]]}}, "values": {"formation_energy_eV_per_atom": -0.81, "energy_above_hull_meV_per_atom": 17, "cohesive_energy_eV_per_atom": 4.63, "band_gap_eV": 0.0, "states_at_fermi_level_per_eV_per_atom": 0.23, "unenhanced_sommerfeld_coefficient_mJ_per_K2_per_mol_of_atoms": 0.55, "density_g_per_cm3": 11.9, "volume_Å3_per_atom": 15.27, "magnetic_order": "none", "formation_energy_with_spin_orbit_eV_per_atom": -0.773, "band_gap_with_spin_orbit_eV": 0.0, "states_at_fermi_level_with_spin_orbit_per_eV_per_atom": 0.23, "dimensions_of_bonding": 3, "is_polar": false, "nearest_neighbours_Å": {"Mg–Ir": 2.69, "Mg–Pt": 2.7}, "neighbours": {"Mg1": "6 Pt (2 at 2.70, 2 at 2.72 and 2 at 2.73 Å), 2 Ir at 2.70 Å and 4 Mg (3 at 3.03 and 1 at 3.07 Å)", "Mg2": "1 Ir at 2.69 Å, 7 Pt (1 at 2.70, 3 at 2.71 and 3 at 2.72 Å) and 4 Mg (2 at 3.03, 1 at 3.06 and 1 at 3.07 Å)", "Ir": "8 Mg (4 at 2.69 and 4 at 2.70 Å) and 4 Pt at 3.05 Å", "Pt1": "8 Mg (4 at 2.70 and 4 at 2.72 Å), 2 Ir at 3.05 Å and 2 Pt at 3.06 Å", "Pt2": "8 Mg (2 at 2.70, 4 at 2.71 and 2 at 2.72 Å), 3 Pt (1 at 3.03 and 2 at 3.05 Å) and 1 Ir at 3.05 Å", "Pt3": "8 Mg (2 at 2.71, 4 at 2.72 and 2 at 2.73 Å) and 4 Pt (1 at 3.01, 2 at 3.05 and 1 at 3.06 Å)"}, "lowest_mixture_of_other_formulas": [{"formula": "MgPt", "space_group": "P4/mmm", "share_of_atoms": 0.833, "formation_energy_eV_per_atom": -0.912, "structure_is_by_analogy": true}, {"formula": "MgIr", "space_group": "Cmce", "share_of_atoms": 0.167, "formation_energy_eV_per_atom": -0.401, "structure_is_from": "the Materials Project"}], "energy_above_that_mixture_meV_per_atom": 17}, "notes_on_the_results": {"notes": ["Another structure of this formula, one built by analogy with a form of Mg₆IrPd₅, in space group Cmmm, lies 2 meV per atom below the crystal, which counts as a tie, and has nearly the same volume.", "No lower state came from starting with parallel or opposed spins."]}, "run_times": {"relaxation_and_ground_state": ["The learned potential PET-MAD, first guess at the structure, which DFT may not use (12 atoms): 12 s on 4 vCPUs (AMD EPYC).", "Our DFT code, r²SCAN single point, 4 runs (12 atoms): from 14 s to 17 s (both of those: 180 k-points, light settings) on 4 vCPUs (AMD EPYC), summing to 65 s.", "Our DFT code, r²SCAN single point, 8 runs: from 9 s (12 atoms, 180 k-points, spin-polarised, light settings) to 19 s (24 atoms, 90 k-points, spin-polarised, light settings) on 16 vCPUs (AMD EPYC), summing to 1.9 min.", "Our DFT code, r²SCAN relaxation, 2 runs (12 atoms): 12 s (192 k-points, 4 steps) and 21 s (504 k-points, 9 steps) on 16 vCPUs (AMD EPYC).", "Our DFT code, r²SCAN single point with band energies (12 atoms, 270 k-points, bands at 366 k-points): 19 s on 16 vCPUs (AMD EPYC).", "Our DFT code, r²SCAN single point with density of states (12 atoms, 112 k-points, 896-point k-mesh for the density of states): 13 s on 16 vCPUs (AMD EPYC).", "Our DFT code, r²SCAN+SOC single point with density of states (12 atoms, 112 k-points, 896-point k-mesh for the density of states): 48 s on 16 vCPUs (AMD EPYC).", "Together these used 66 vCPU-minutes."]}}